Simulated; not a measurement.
{"what": "The least recoil energy that knocks SiCl off a surface, as in sputtering and in the ion step of plasma atomic layer etching", "surface": "a rearranged form of amorphous SiO₂ with OH, then modified (OH replaced by Cl: 1 in the cell, or 0.7 per nm²)", "kick": "It's given to the group SiCl, led by its Si, along the outward normal. All its atoms get the same velocity, whereas a real collision usually hits one. Of a recoil of the Si alone, only 44% would be the motion of the group as a whole, so its threshold could be quite different.", "series": "Other records change the material, its ending, the modifier, its coverage, the kicked atoms or the angle.", "method": "Born–Oppenheimer molecular dynamics in plane-wave PAW DFT, with r²SCAN in VASP, a cutoff of 400 eV and no dipole correction. It has Γ alone, Gaussian smearing of 0.08 eV, whose free energy it follows, and the PAW files Cl, H, O and Si.", "search": "The kicked atoms are given one common velocity, and the rest start still, at 0 K. Velocity Verlet moves them on VASP's forces, with no thermostat and a time step that keeps each move under about 0.1 Å. As bonds stretch, the electrons are solved again from spin-polarised starts, and a lower state is taken. A trial near the threshold then goes back to about where that state became the lower. The energy that it still gains is added to the outward motion of the kicked atoms and their ligands. A trial ends once the leading atom has turned back, or has come clear, with whatever it carries, by 2.5 Å more than the covalent radii's sum and at least 4 Å, or by 0.8 Å less once it's over the whole slab and pulled by under 0.2 eV/Å. One that does neither in 1.6 ps or 700 steps, or that nears the slab's next image, counts as not leaving. One that is clear counts as leaving if it has energy to spare. That is its kinetic energy along the normal, less the binding that remains and the numerical drift of the total energy, of which a hot molecule, or one with atoms that weren't kicked, is charged only its rise's share. The binding comes from the slab and the fragment calculated apart, each neutral and as it stands. Kicks are tried until one that takes it off and one that doesn't lie within 6%. That assumes that a stronger kick never does less, which can fail where the atom runs into others or can take them with it. Where that seemed likely, a weaker kick was tried too.", "limits": "This is one site and one direction, and counts only the first flight. What leaves is taken to be neutral, and the electrons stay in their lowest state that was found. Their total spin is free to change, which a real flight may be too quick for, and would then cost more. There are no vibrations, which would spread the threshold, and no spin–orbit coupling, which would lower it for a heavy open-shell atom. It isn't the ion energy at which sputtering begins, since an ion passes on only part of its energy, and that has to be turned outwards.", "check_against_measurements": "Three thresholds in r²SCAN were checked against electron-beam damage. A threshold's largest part is the energy to free an atom, which was checked by 24 elements' cohesive energies, without zero-point or spin–orbit terms. In r²SCAN those are a mean of 0.36 eV (6%) off, and the differences between elements 0.51 eV (25%), of which 94% have the right sign. The three thresholds meet the marks that were set beforehand, and those differences miss theirs, of 20%. Neither check has a surface of this sort, so it's unchecked.", "slab": "ClH₁₁O₅₉Si₂₉, over 145 Å². The slab was cut from a glass that the learned potential PET-MAD-S 1.6 quenched from the melt, and that r²SCAN+rVV10 relaxed to zero stress. Its lower part is held, and the cut bonds there are capped with H or OH. That potential chose which silanols to condense, and annealed the top, and r²SCAN+rVV10 then chose among several forms. This is one patch of 1.5 nm² of one glass, whose sites differ from each other and from other patches'. It has strained small rings, and hollows about 5 Å deep. All that, and any count in its name, describes the surface as it was first made. A further search with nothing added, on learned potentials and then in DFT, found a rearranged form, which is the start here. Its energy against the first, in eV a cell, is -1.62 in r²SCAN+rVV10, -2.00 in RPBE and -1.62 in rev-vdW-DF2. Back bonds broken: 3 Si–O. New ones: 2 Si–O. A real surface needn't have this form. The modified layer is the lowest, in r²SCAN+rVV10 in our DFT code, of those that learned potentials proposed after 3,647 trial structures. A plasma leaves a layer that is less ordered, and often thicker. Its lattice is r²SCAN+rVV10's, from our DFT code. Its free atoms were relaxed in r²SCAN in VASP, to a largest force of 0.02 eV/Å.", "threshold_in_r²SCAN": {"eV": 39.5, "between_eV": [38.45, 40.61], "found": "as the middle of those two kicks, to within 2.7%", "the_Si_leaves_just_above_it_as": "SiO"}, "doubts": ["Some of these results are doubtful; see the notes after them."], "the_kicked_atoms": {"about": "In r²SCAN, before the kick. Bonds are judged by distance, up to 1.25 times the covalent radii's sum, but none is counted between a compound's cations, and only one for an H on a non-metal. Bader's charges scatter by about 0.1 e between like atoms.", "kicked_mass_Da": 63.5, "depth_of_the_Si_under_the_highest_atom_Å": 2.37, "bonds_to_the_rest_Å": {"Si–O": [1.62, 1.62, 1.65]}, "bonds_within_the_group_Å": {"Si–Cl": [2.02]}, "Bader_charges_e": {"the_kicked_Si": 3.17, "the_whole_group": 2.43, "mean_of_the_atoms_that_hold_it": {"O": -1.62}}, "the_slab's_gap_on_these_k_points_eV": 6.44}, "frozen_removal_energy": {"about": "The energy to take the kicked atoms far away with every atom frozen, theirs and the slab's, as single points on the r²SCAN structure. The slab and the free atoms are each neutral, and each the lowest that a few starting spins led to. The other methods start from r²SCAN's electronic states, and only rVV10 has long-range dispersion. Nothing relaxes, so it's more than a desorption energy.", "eV": {"r²SCAN": 15.54, "r²SCAN+rVV10": 15.73, "PBEsol": 15.7, "RPBE": 14.15, "HSE06": 15.41}, "the_methods": "agree that it costs energy", "spread_eV": 1.58, "spread_%_of_r²SCAN's": 10.2, "moments_in_r²SCAN_μB": {"free SiCl": 1, "the slab that is left": 1.0}}, "trials_in_r²SCAN": [{"kick_eV": 22.06, "outcome": "the Si turned back", "kicked_atoms_that_tore_off_the_Si": ["Cl"], "others_that_flew_clear_and_were_taken_out": ["Cl, with 5.18 eV along the normal"], "after_fs": 107, "steps_calculated": 77, "highest_rise_of_the_group's_centre_Å": 3.32, "gained_by_changes_of_spin_state_eV": 0.02, "drift_of_the_total_energy_%_of_the_kick": 0.4}, {"kick_eV": 27.57, "outcome": "the Si turned back", "kicked_atoms_that_tore_off_the_Si": ["Cl"], "others_that_flew_clear_and_were_taken_out": ["Cl, with 9.6 eV along the normal"], "after_fs": 101, "steps_calculated": 80, "highest_rise_of_the_group's_centre_Å": 3.32, "gained_by_changes_of_spin_state_eV": 0.01, "drift_of_the_total_energy_%_of_the_kick": 0.3}, {"kick_eV": 34.46, "outcome": "the Si turned back", "kicked_atoms_that_tore_off_the_Si": ["Cl"], "others_that_flew_clear_and_were_taken_out": ["Cl, with 14.15 eV along the normal"], "after_fs": 73, "steps_calculated": 67, "highest_rise_of_the_group's_centre_Å": 3.57, "gained_by_changes_of_spin_state_eV": 0.01, "drift_of_the_total_energy_%_of_the_kick": 0.5}, {"kick_eV": 38.45, "outcome": "the Si turned back", "kicked_atoms_that_tore_off_the_Si": ["Cl"], "others_that_flew_clear_and_were_taken_out": ["Cl, with 16.34 eV along the normal"], "after_fs": 88, "steps_calculated": 80, "highest_rise_of_the_group's_centre_Å": 3.93, "gained_by_changes_of_spin_state_eV": 0.02, "drift_of_the_total_energy_%_of_the_kick": 0.3}, {"kick_eV": 40.61, "outcome": "SiO leaves", "kicked_atoms_that_tore_off_the_Si": ["Cl"], "others_that_flew_clear_and_were_taken_out": ["Cl, with 16.16 eV along the normal"], "after_fs": 125, "steps_calculated": 110, "highest_rise_of_the_group's_centre_Å": 4.93, "kinetic_energy_along_the_normal_eV": 1.02, "binding_that_remains_eV": 0.16, "spare_eV": 0.88, "gained_by_changes_of_spin_state_eV": 0.03, "drift_of_the_total_energy_%_of_the_kick": -0.1}, {"kick_eV": 42.9, "outcome": "Si leaves", "kicked_atoms_that_tore_off_the_Si": ["Cl"], "others_that_flew_clear_and_were_taken_out": ["Cl, with 15.43 eV along the normal"], "after_fs": 115, "steps_calculated": 111, "highest_rise_of_the_group's_centre_Å": 5.91, "kinetic_energy_along_the_normal_eV": 1.13, "binding_that_remains_eV": 0.67, "spare_eV": 0.31, "gained_by_changes_of_spin_state_eV": 0.07, "drift_of_the_total_energy_%_of_the_kick": 0.4}, {"kick_eV": 53.41, "outcome": "SiCl leaves", "after_fs": 51, "steps_calculated": 67, "highest_rise_of_the_group's_centre_Å": 5.55, "kinetic_energy_along_the_normal_eV": 32.72, "binding_that_remains_eV": 0.36, "spare_eV": 32.23, "gained_by_changes_of_spin_state_eV": 0.02, "drift_of_the_total_energy_%_of_the_kick": 0.3}], "the_slowest_flight_that_left": {"about": "In r²SCAN, after the kick of 40.61 eV. The rise, the kinetic energy and the pull are along the normal, for the centre of mass of the kicked atoms with any ligands that hung on them, less any that have broken away. Their moment is that within the PAW spheres, which hold only part of it.", "columns": ["fs", "rise_Å", "kinetic_energy_eV", "the_cell's_potential_energy_eV", "pull_back_eV_per_Å", "moment_μB"], "rows": [[4.87, 0.53, 37.99, 2.57, 8.03, 0.0], [9.8, 1.05, 33.21, 6.67, 10.03, 0.0], [14.82, 1.53, 28.94, 9.71, 7.26, 0.31], [20.79, 2.07, 25.26, 12.1, 6.59, 0.39], [26.03, 2.52, 22.59, 13.79, 4.89, 0.18], [32.29, 3.03, 20.58, 15.29, 4.0, 0.12], [38.7, 3.52, 18.44, 16.54, 4.72, 0.22], [46.2, 4.06, 15.58, 17.57, 5.87, 0.38], [102.65, 4.51, 2.28, 18.01, -0.72, 0.0]], "hardest_pull_eV_per_Å": 10.03, "at_a_rise_of_Å": 1.05, "as_SiO_comes_clear": {"angle_from_the_normal_deg": 46, "kinetic_energy_of_its_sideways_motion_eV": 1.08, "kinetic_energy_of_its_rotation_and_vibration_eV": 2.04, "kinetic_energy_of_the_slab_eV": 2.86, "largest_move_of_an_atom_of_the_slab_Å": 1.06}}, "tests_of_the_method": {"The frozen removal energy in r²SCAN on a shifted 2×2 mesh": {"eV": 15.54, "difference_eV": 0.0, "difference_%": 0.0}}, "structure": {"about": "In Å, with atoms counted from 0.", "cell": [[12.048, 0.0, 0.0], [-0.184, 12.041, 0.0], [0.0, 0.0, 25.2]], "symbols": ["O", "Si", "Si", "Si", "O", "Si", "O", "O", "O", "O", "O", "O", "O", "O", "O", "O", "Si", "Si", "Si", "Si", "Si", "O", "O", "O", "O", "O", "H", "H", "O", "O", "H", "H", "H", "H", "Si", "Si", "O", "O", "O", "O", "O", "Si", "O", "O", "O", "O", "Si", "Si", "O", "Si", "Si", "O", "O", "O", "Si", "O", "O", "Si", "O", "O", "Si", "O", "Si", "Si", "Si", "O", "Si", "O", "O", "O", "O", "O", "O", "H", "O", "H", "O", "O", "Si", "O", "O", "Si", "Si", "O", "O", "Si", "O", "Si", "Si", "O", "O", "O", "O", "H", "O", "O", "H", "O", "Cl", "H"], "positions": [[8.161, 3.645, 3.092], [6.606, 3.958, 3.436], [6.571, 8.685, 3.449], [0.771, 0.764, 3.654], [7.192, 10.182, 3.744], [9.444, 3.98, 4.027], [5.076, 8.57, 4.086], [7.549, 7.546, 4.092], [5.941, 2.668, 4.148], [2.237, 0.405, 4.21], [6.488, 5.182, 4.481], [9.145, 0.083, 4.704], [11.695, 0.874, 4.784], [9.067, 5.368, 4.81], [3.884, 10.753, 4.875], [9.703, 2.679, 4.951], [7.654, 6.183, 4.968], [7.948, 10.878, 5.0], [10.2, 1.178, 5.301], [4.285, 9.267, 5.312], [3.326, 0.06, 5.346], [8.806, 9.659, 5.647], [2.968, 8.441, 5.835], [6.863, 11.426, 6.101], [5.329, 9.28, 6.562], [2.308, 11.819, 6.685], [5.891, 4.253, 2.189], [6.495, 8.504, 2.0], [0.771, 2.226, 2.933], [0.269, 11.59, 2.618], [10.634, 4.226, 3.212], [2.94, 4.14, 3.884], [1.397, 2.37, 2.221], [11.44, 11.547, 2.236], [2.837, 4.258, 5.332], [5.25, 2.552, 5.595], [4.43, 1.179, 5.622], [2.691, 5.837, 5.591], [4.24, 3.75, 5.961], [1.637, 3.426, 6.063], [7.466, 6.448, 6.532], [2.987, 7.022, 6.623], [6.454, 2.628, 6.632], [10.245, 1.147, 6.939], [4.473, 6.907, 7.282], [11.497, 3.356, 7.569], [1.064, 3.204, 7.574], [7.007, 11.559, 7.72], [8.811, 3.271, 7.678], [10.202, 2.459, 7.913], [7.378, 2.545, 7.914], [1.88, 6.959, 7.785], [7.716, 0.98, 8.177], [8.129, 10.458, 8.103], [2.084, 0.227, 8.183], [1.457, 1.736, 8.134], [0.837, 11.174, 8.732], [11.459, 10.423, 8.989], [5.603, 11.385, 8.505], [3.222, 12.342, 9.126], [1.441, 5.94, 8.963], [11.949, 6.313, 9.302], [4.666, 11.923, 9.73], [9.516, 2.726, 10.849], [2.037, 7.297, 11.507], [5.575, 1.108, 10.502], [11.443, 7.482, 10.327], [2.324, 6.23, 10.298], [2.745, 8.719, 11.178], [11.569, 8.944, 9.654], [1.638, 4.395, 8.521], [4.46, 10.721, 10.8], [2.713, 6.798, 12.893], [2.542, 5.908, 13.215], [10.566, 11.289, 10.014], [10.413, 12.231, 9.847], [8.038, 2.105, 11.065], [10.213, 2.071, 9.509], [9.235, 9.618, 7.239], [10.708, 10.205, 7.542], [9.184, 8.077, 7.725], [5.214, 8.249, 7.845], [7.936, 7.073, 7.931], [6.652, 7.901, 8.473], [4.304, 8.837, 9.037], [4.212, 9.131, 10.624], [9.965, 7.011, 10.797], [8.875, 5.83, 10.521], [6.485, 2.44, 10.649], [7.603, 5.968, 11.532], [5.324, 8.239, 11.433], [5.807, 3.429, 11.722], [8.362, 5.95, 8.989], [7.023, 6.739, 11.412], [6.604, 3.162, 9.187], [9.485, 4.342, 10.739], [5.016, 7.916, 12.291], [0.425, 7.476, 11.597], [10.675, 2.191, 12.409], [6.262, 4.278, 11.85]], "held_atoms": [0, 1, 2, 3, 4, 5, 6, 7, 8, 9, 10, 11, 12, 13, 14, 15, 16, 17, 18, 19, 20, 21, 22, 23, 24, 25, 26, 27, 28, 29, 30, 31, 32, 33], "kicked_atoms": [63, 98], "direction_of_the_kick": [0, 0, 1], "moves_of_over_0.2_Å_by_the_end_of_the_trial_at_40.61_eV": {"Si 35": [0.14, -0.04, 0.2], "O 40": [0.1, -0.19, 0.04], "O 42": [-0.11, 0.01, 0.58], "O 43": [0.08, -0.19, -0.05], "O 45": [0.14, -0.2, -0.12], "O 48": [0.27, -0.2, 0.15], "Si 49": [0.28, -0.26, 0.1], "Si 50": [0.28, -0.19, 0.26], "O 52": [0.24, -0.22, 0.08], "O 53": [-0.15, -0.28, -0.04], "O 55": [0.24, 0.05, 0.09], "O 58": [0.11, 0.02, 0.19], "Si 63": [-2.64, 0.62, 4.93], "O 65": [-0.2, 0.0, 0.28], "H 73": [-0.13, 0.19, 0.16], "O 76": [-1.12, 0.36, 3.57], "O 77": [0.44, -0.29, -0.02], "O 83": [-0.02, -0.21, -0.05], "O 84": [0.2, 0.04, -0.01], "O 86": [-0.11, 0.45, 0.15], "Si 87": [-0.2, 0.46, 0.34], "Si 88": [-0.18, -0.05, 0.19], "O 89": [-0.37, 0.41, 0.05], "O 92": [0.07, 0.06, 0.24], "H 93": [-0.5, 0.26, -0.11], "O 94": [0.75, -0.47, 0.55], "O 95": [-0.18, 0.65, 0.82], "H 96": [0.35, 0.3, 0.12], "Cl 98": [-0.32, 0.12, 5.65]}}, "notes_on_the_results": {"doubts": ["A kick of 22.06 eV already tears Cl off the Si, which stays. So the kick that the Si needs doesn't show how strongly it's held."]}, "run_times": ["r²SCAN relaxation in VASP (100 atoms): 1,074 s on 16 vCPUs (Intel Xeon).", "single point in VASP (r²SCAN), 7 runs (97 to 100 atoms): 137 to 4,005 s each on 16 vCPUs (AMD EPYC, Intel Xeon).", "single points of a free atom or molecule in VASP, in several spin states (r²SCAN), 4 runs (1 to 2 atoms): 32 to 44 s each on 16 vCPUs (AMD EPYC).", "a leg of a r²SCAN trajectory in VASP, 33 runs (100 atoms): 875 to 9,147 s each on 16 vCPUs (AMD EPYC, Intel Xeon).", "single points in VASP (r²SCAN, r²SCAN+rVV10, PBEsol, RPBE), 2 runs (98 to 100 atoms): 191 to 734 s each on 16 vCPUs (AMD EPYC, Intel Xeon).", "single points of a free atom or molecule in VASP, in several spin states (r²SCAN, r²SCAN+rVV10, PBEsol, RPBE) (2 atoms): 74 s on 16 vCPUs (AMD EPYC).", "r²SCAN single point in VASP, with Bader's charges by critic2 (100 atoms): 257 s on 16 vCPUs (AMD EPYC).", "single points in VASP (r²SCAN, HSE06), 2 runs (98 to 100 atoms): 493 to 1,442 s each on 16 vCPUs (AMD EPYC).", "single points of a free atom or molecule in VASP, in several spin states (r²SCAN, HSE06) (2 atoms): 63 s on 16 vCPUs (Intel Xeon)."]}